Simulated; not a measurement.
{"formula": "Gd4ZrO4Se4", "space_group": "C2/m", "property": "magnetic ground state among collinear orders", "method": {"name": "r²SCAN", "program": "dft", "known_error": "On compounds whose moments are Gd's in our tests, it told rightly whether a magnet has a net moment or is an antiferromagnet in 74 of 88, and gave a net moment to 14 of the 68 antiferromagnets. Its competing phases and elements may have used any of our builds. Put on one zero, their energies agreed within 0.13 meV per atom in nine of ten, but about one magnetic run in fifty ended in another state."}, "notes": ["The moments are spins alone, and a site's is that within a sphere whose radius is about 0.4 of its atom's shortest bond.", "A label such as Gd1 counts that element's sites, in the structure's order.", "The gap in r²SCAN is typically 20 to 30% too narrow, by our tests."], "caution": "Some of these results are doubtful; see the notes after them.", "structure": {"cell": {"a": 15.833, "b": 3.799, "c": 9.91, "beta": 117.1}, "sites": [["Gd", "4i", 0.2249, 0, 0.3317], ["Gd", "4i", 0.4735, 0, 0.6639], ["Zr", "2a", 0, 0, 0], ["O", "4i", 0.0542, 0, 0.2315], ["O", "4i", 0.3161, 0, 0.5881], ["Se", "4i", 0.1155, 0, 0.6294], ["Se", "4i", 0.3727, 0, 0.982]], "relaxed_in": "r²SCAN", "starting_structure": "a calculated one from the Open Quantum Materials Database"}, "values": {"magnetic_order": "antiferromagnetic", "kind_of_order_is_decided_in_this_method": false, "net_moment_μB_per_formula_unit": 0.0, "site_moments_μB": {"Gd1": [6.85, -6.85], "Gd2": [6.85, -6.85]}, "list_of_orders": [{"order": "the ground state's order (spins opposed in half of the Gd1–Gd1 pairs at 3.60 Å, half of the Gd1–Gd2 pairs at 3.69 Å, all of the Gd2–Gd2 pairs at 3.71 Å, all of the Gd1–Gd2 pairs at 6.09 Å, half at 6.26 Å and all of the Gd2–Gd2 pairs at 6.32 Å)", "energy_meV_per_magnetic_atom": -3.9}, {"order": "spins opposed in half of the Gd1–Gd1 pairs at 3.60 Å, half of the Gd1–Gd2 pairs at 3.69 Å, all of the Gd2–Gd2 pairs at 3.71 Å, all of the Gd1–Gd2 pairs at 6.09 Å, half at 6.26 Å and none of the Gd2–Gd2 pairs at 6.32 Å", "energy_meV_per_magnetic_atom": -3.8}, {"order": "spins opposed in half of the Gd1–Gd1 pairs at 3.60 Å, half of the Gd1–Gd2 pairs at 3.69 Å, none of the Gd2–Gd2 pairs at 3.71 Å, all of the Gd1–Gd2 pairs at 6.09 Å, half at 6.26 Å and all of the Gd2–Gd2 pairs at 6.32 Å", "energy_meV_per_magnetic_atom": -3.2}, {"order": "spins opposed in none of the Gd1–Gd1 pairs at 3.60 Å, all of the Gd1–Gd2 pairs at 3.69 Å, none of the Gd2–Gd2 pairs at 3.71 Å, all of the Gd1–Gd2 pairs at 6.09 Å, all at 6.26 Å and none of the Gd2–Gd2 pairs at 6.32 Å", "energy_meV_per_magnetic_atom": -3.0}, {"order": "parallel spins", "energy_meV_per_magnetic_atom": 0}]}, "ground_state": {"method": "r²SCAN", "program": "dft", "energy_above_hull_meV_per_atom": 19}, "notes_on_the_results": {"notes": ["By their coarse meshes of k-points, the list's energies can be several meV off.", "The magnetic order is undecided, since the lowest states are too close to rank with confidence. One of them has a net moment of 14.0 μB per formula unit, and the values are for another. Spins are opposed in half of the Gd1–Gd1 pairs at 3.60 Å and in half of the Gd1–Gd2 pairs at 3.69 Å. The pairs that Se bridges at over 140° are Gd–Se–Gd at 6.09 Å (168°), all opposed; and Gd–Se–Gd at 6.26 Å (144°), half opposed.", "This is the lowest state found from 26 collinear starts. The list's distances and energies, per Gd, are from rougher runs with fewer k-points, on the structure relaxed from parallel spins. With the full k-points, and relaxed only where that promised a gain, this state lies 3.8 meV per Gd below parallel spins. Relaxing this order promised next to no gain, so its structure is the one to which the parallel start relaxed. The list leaves out further states, from −3.1 up."]}}